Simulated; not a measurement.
{"formula": "TiV5", "space_group": "C2/m", "property": "magnetocrystalline anisotropy and orbital moments", "method": {"name": "r²SCAN with spin–orbit coupling, in the projected form, by second variation, summed by tetrahedra, without the spins' canting", "program": "dft", "known_error": "On 20 ferromagnetic metals in our tests, given their measured structures and orders, it had the measured easy direction for 16 and the anisotropy constant within a factor of two for 10, but another order can reverse its sign. r²SCAN has no unique form for spins that can tilt. On 60 random magnets with small cells, in the DFT code but with smearing, older PAW data and coarser k-meshes, the spin–orbit part in its multicollinear form, which we trust less, differed from the projected form's by a median of 21%, and had the other sign for 6."}, "notes": ["In the calculated order, spins are opposed in all of the V2–V2 pairs at 2.60 Å and in none of the V3–V3 pairs at 2.61 Å. An element's sites are numbered as they come in the structure. The real crystal's pattern can be another.", "The anisotropy is for 0 K, and includes the dipolar energy. We haven't tested the orbital moments against measurements.", "The remaining notes are on the crystal's structure and ground state.", "r²SCAN can give a metal moments that are too large, or that the real one lacks, and can choose the wrong order.", "r²SCAN's large moments on V made several metals' volumes over 5% too large in our tests."], "values": {"anisotropy_constant_MJ_per_m3": 0.033, "anisotropy_energy_meV_per_magnetic_atom": 0.0036, "easy_axis": "[1 0 −0.13]", "hard_axis": "b", "direction_is_clear_of_the_k_point_error": true, "orbital_moments_μB": {"spins along [1 0 −0.13]": {"V1": -0.018, "V2": -0.016, "V3": -0.013}, "spins along [0.36 0 1]": {"V1": -0.02, "V2": -0.018, "V3": -0.012}}}, "structure": {"cell": {"a": 9.353, "b": 4.263, "c": 5.334, "beta": 125.56}, "sites": [["Ti", "2a", 0, 0, 0], ["V", "2c", 0, 0, 0.5], ["V", "4i", 0.3332, 0, 0.6575], ["V", "4i", 0.3332, 0, 0.16]], "relaxed_in": "r²SCAN", "starting_structure": "a calculated one from the Alexandria database"}, "ground_state": {"method": "r²SCAN", "program": "dft", "energy_above_hull_meV_per_atom": null, "magnetic_order": "antiferromagnetic"}, "notes_on_the_results": {"notes": ["Spin–orbit coupling is added to the collinear state by second variation. In r²SCAN the spin moments within atomic spheres are V1 ±1.57, V2 ±1.42, V3 ±0.85 μB.", "The easiest direction is [1 0 −0.13]. Spins along [0.36 0 1] cost 0.0036 meV per magnetic atom more, and along b, the hardest, 0.0070. The barrier between the first two is K = 0.0331 MJ/m³, to within about 0.0018 from the k-points and how they are summed.", "In meV per magnetic atom, the energy along [0.36 0 1] less that along [1 0 −0.13] is made of −0.0054 from spin–orbit coupling in second variation with smearing, −0.0002 from removing the smearing and +0.0092 from the dipolar fields between the atoms (without a sample's shape). Half the change in each element's spin–orbit energy is Ti −0.0004, V −0.0051. That splits what two elements cause together equally between them, and would add up to the first part if second order were exact.", "Orbital moments are means over a site's atoms, projected on orthogonalised (Löwdin) atomic orbitals, in second variation, and positive where parallel to the atom's spin.", "The dipolar part is summed over the spin density of the run without spin–orbit coupling. It leaves out each atom's field on itself, taking an atom to be all the points that lie nearest to it. With touching spheres as the atoms, it would be +0.0096 meV per magnetic atom, in place of +0.0092.", "In its projected form, r²SCAN sees the spin density only along the direction that is being tested, so a tilt of the spins away from that direction has no exchange field. Symmetry lets the spins cant when they lie along some of these directions. The projected form leaves out the energy of that canting, which can exceed the whole anisotropy, and reverse its sign.", "The finest k-mesh has 1,920 points. The directions' energies are summed on it by tetrahedra, which have no smearing but converge more slowly with the k-mesh. The density, the spin and orbital moments and the elements' shares have a Gaussian smearing of 0.1 eV. The PAW data and the cutoff, of 429 eV, are the defaults of the DFT code.", "The remaining notes are on the crystal's structure and ground state.", "The energy above the hull isn't given."]}, "run_times": {"this_property": ["r²SCAN single point (12 atoms, 240 k-points, spin-polarised): 37 s on 8 vCPUs (Intel Xeon).", "NumPy and SciPy, dipolar sum over the spin density: 6 s on 8 vCPUs (Intel Xeon).", "r²SCAN single point with force-theorem magnetic anisotropy, continued from the converged state (12 atoms, 240 k-points, 1,920-point k-mesh for the non-self-consistent bands, spin-polarised): 7.0 min on 8 vCPUs (Intel Xeon).", "Together these used 62 vCPU-minutes."]}}